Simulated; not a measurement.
{"title": "Selective deposition: a molecule's loss from a full layer of benzotriazole on amorphous HfO₂ with 6.7 OH per nm², by heat", "notation": "A star marks what is bound to the surface. Where an atom or a bond is called the face's, it may be the layer's.", "scope": "Only a few sorts of loss were searched, and “the by-product” is whatever leaves the layer. The molecule's going back as it came isn't among them. A step that takes a proton of the face's was tried only for a molecule with one nearby. What leaves may be another tautomer than the inhibitor's.", "series": [{"series": "Selective deposition: a molecule's loss from a layer of benzotriazole on each surface, by heat", "what_changes": "the surface"}, {"series": "Selective deposition: a molecule's loss from a layer of each inhibitor on amorphous HfO₂ with 6.7 OH per nm², by heat", "what_changes": "the inhibitor"}], "method": {"slab": "The slab was cut from a glass that the learned potential PET-MAD-S 1.6 quenched from the melt, and that r²SCAN+rVV10 relaxed to zero stress. Its lower part is held, and carries three split water molecules. That potential placed the water, and annealed the slab, and r²SCAN+rVV10 then chose among several forms. It carries a layer of C₆H₄N₃ from benzotriazole, held by N–Hf bonds, in place of some of the face's OH (benzotriazole + OH* → C₆H₄N₃* + H₂O), with 5 in the cell, or 4.2 per nm². Learned potentials proposed that packing, and it's full by our own criterion. For each sort of loss up to three molecules were tried, from the half that the potential finds better held (or the nearest pairs, for a disulfide), and the easiest is given. A weaker one may go sooner, and the last ones later. For this record DFT relaxed all but the 49 held atoms of the slab's 160 (Hf₂₈C₃₀H₂₉N₁₅O₅₈), in a periodic cell of 11.05 by 10.82 Å at 92° (1.19 nm²) that is 32.5 Å high.", "dft": "Plane-wave PAW DFT in our DFT code, with a cutoff of 540 eV (around which the plane waves fade out), the Γ point alone, Gaussian smearing of 0.01 eV and a dipole correction. Each gas is one molecule in a box, at the same cutoff. Structures were converged on r²SCAN+rVV10's own forces, to 0.03 eV/Å unless a doubt says otherwise, by our optimiser, in which a learned potential only chooses the next point. Each energy is then a single point with a search for lower electronic states, magnetic ones included. The values in HSE06-D3(BJ), optB88-vdW, rev-vdW-DF2 and ωB97M-V are such single points on r²SCAN+rVV10's structures, and not those methods' own minima or saddles. VASP 6.6.1 repeated r²SCAN+rVV10's single points, with its own PAW datasets and a cutoff of 600 eV.", "search_for_reactions": "The sorts of reaction were chosen by rule, from the molecule's groups and the face's sites. Each was searched with the potential PET-MAD (PET-MAD-S 1.6, learned from r²SCAN without spin), with D3(BJ) added, from many conformers at a few sites of each kind, by climbing from half-made bonds and by driving them. DFT followed the likeliest paths of the likeliest sorts, going by their tops and by how firmly their products are held. A product is its own path's, and a lower one may lie at another site. A saddle has a negative curvature in DFT, and was followed down on both sides. No barrier was searched for between the layer and a path's own start. A lower path, or another reaction altogether, may exist.", "warnings": "The optimiser's points go through the program's interface for dynamics, which can warn of a trajectory's energy whenever the search jumps to an unrelated structure. A real change of electronic state at a given structure shows against its single point, and is then listed as a doubt.", "states": "All of these are r²SCAN+rVV10's, unless a key names another method. An atom's number is its place in the cell, and a bonded neighbour is any atom within about 1.3 times the sum of the covalent radii, which at a saddle can be a mere contact. Energies count from the surface before the step, with any arriving gas far away. An imaginary wavenumber is from DFT's curvature along a direction that the optimiser's model gave, so its size is a lower limit. A slab's gap and edges are those of the whole thin slab at its k-points, surface states and underside included, so they aren't the material's own. Where a molecule has no bound empty level, its LUMO is a state of its box. The dipole is the whole cell's, and is positive where its positive end is on top. Lists of vibrations hold the other atoms still, and so can give a smaller imaginary one. Positions are those of the molecule and the atoms that hold it, with the vacuum along +z."}, "known_errors": ["This method's transition states missed our check against measurements: r²SCAN+rVV10 put 18 of 19, mostly of small molecules on silicon and metals, lower against the gas than experiments do, and was off by 0.38 eV on average (76% of their mean size, or 3.7 decades in a rate at 250 °C), and rev-vdW-DF2 by 0.30 eV (59%). A second check judged r²SCAN+rVV10's mean errors by pass marks that we fixed beforehand. Its measurements are mostly of small molecules, and its desorptions mostly of weakly bound ones, near 200 K. The 55 free-energy barriers to desorption from metals were 22% off, mostly too high, which passes, but is no better than guessing one value for all (rev-vdW-DF2 was 30% off, mostly too low, and misses). Without Au and Ag r²SCAN+rVV10's error is 32%, which would miss. The 31 on bare oxides and graphite were 18% off, which passes (rev-vdW-DF2 was 29% off, and misses). The 20 prefactors of desorption were 1.5 decades off, mostly too high, which only just passes, but is no better than guessing one value for all. The 16 free-energy barriers to a first reaction on metals were 26% off, mostly too low, which misses (rev-vdW-DF2 was 26% off, mostly too low, and misses). The 14 free-energy barriers to a layer's decomposition on metals were 51% off, mostly too high, which misses, and is no better than guessing one value for all (rev-vdW-DF2 was 50% off, and misses). The worst was four times too high, in a perfect layer that left its fragments no free site, and 3 more layers gave no value. The 10 chances that a precursor reacts at a collision were 4.2 decades off, too high in 8, which misses, and is no better than guessing one value for all (rev-vdW-DF2 was 4.0 decades off, too high in 8, and misses). About half of those references are our estimates from the dose that saturates a face, whereas the calculation is for its best site. The 12 chances that H₂ or CH₄ reacts at a collision with a metal were 1.6 decades off, too high in 12, which passes (rev-vdW-DF2 was 1.0 decades off, too high in 10, and passes). The 43 full layers' densities were 27% off, which misses. On metals the outcome was right for 42 of 43 molecules that react on heating, and 18 of 27 that leave whole, which misses. Another 5 of its slowest cases hadn't ended. No rate was checked for a precursor of Mo, Ru or Hf, on a native oxide, or for any precursor on a layer.", "Outside the rates, energies are electronic ones, extrapolated to no smearing, with no zero-point, thermal or entropy terms and no spin–orbit coupling. They hold for this slab and coverage, and the slab's size wasn't varied for this case.", "The layer is one small, perfect patch, and its neighbours' rearranging adds noise to every energy. A molecule beside a gap, a step or an earlier loss may go much sooner. One that has made further bonds to the face or to its neighbours, which this layer leaves out, may go much later.", "These are calculated steps on ideal slabs, and no forecast of whether or where a film grows, even where the methods agree. A rule that we built on such steps called 22 of 50 published cases of selective deposition rightly (44%), where always saying “no selectivity” gets 25."], "doubts": ["This is one patch of 1.2 nm² of one glass, whose sites differ from each other and from other patches'.", "Some of these results are doubtful; see the notes after them."], "reactions": [{"sort": "leaving with a proton of the face's", "equation": "C₆H₄N₃* + H* → benzotriazole", "reacting_bonds": {"where_the_path's_search_began": "with the proton of an OH bonded to two Hf, for the second molecule that was tried", "bonds_to_form": ["H95–N101"], "bonds_to_break": ["O94–H95"], "bonds_free_to_break_or_stay": ["N101–Hf55", "N102–Hf55"]}, "outcome": "One saddle was found on the path.", "values": [{"quantity": "energy of the highest saddle, from the surface before it", "eV": {"r²SCAN+rVV10": 0.4, "HSE06-D3(BJ)": 0.39, "optB88-vdW": 0.36, "rev-vdW-DF2": 0.34, "ωB97M-V": 0.53, "r²SCAN+rVV10 in VASP": 0.41}, "agreement": "The slab's 5 methods with dispersion agree on the sign, and span 0.19 eV, or 48% of r²SCAN+rVV10's value."}, {"quantity": "reaction energy with all the products on the surface, from the surface before it", "eV": {"r²SCAN+rVV10": 0.14, "HSE06-D3(BJ)": 0.14, "optB88-vdW": 0.07, "rev-vdW-DF2": 0.1, "ωB97M-V": 0.14, "r²SCAN+rVV10 in VASP": 0.15}, "agreement": "The slab's 5 methods with dispersion agree on the sign, and span 0.07 eV, or 50% of r²SCAN+rVV10's value."}, {"quantity": "reaction energy with the by-product in the gas, from the surface before it", "eV": {"r²SCAN+rVV10": 1.17, "HSE06-D3(BJ)": 1.21, "optB88-vdW": 1.45, "rev-vdW-DF2": 1.15, "ωB97M-V": 1.3, "r²SCAN+rVV10 in VASP": 1.17}, "agreement": "The slab's 5 methods with dispersion agree on the sign, and span 0.30 eV, or 26% of r²SCAN+rVV10's value."}, {"quantity": "desorption energy of the by-product, which includes the surface's relaxation afterwards, with no barrier searched for", "eV": {"r²SCAN+rVV10": 1.03, "HSE06-D3(BJ)": 1.07, "optB88-vdW": 1.38, "rev-vdW-DF2": 1.05, "ωB97M-V": 1.16, "r²SCAN+rVV10 in VASP": 1.02}, "agreement": "The slab's 5 methods with dispersion agree on the sign, and span 0.35 eV, or 34% of r²SCAN+rVV10's value."}], "states": [{"state": "the path's start", "is": "a minimum", "energy_eV": 0.28, "lengths_Å": {"H95–N101": 1.8, "O94–H95": 0.99, "N101–Hf55": 3.14, "N102–Hf55": 2.25}}, {"state": "the saddle", "is": "a saddle", "energy_eV": 0.4, "lengths_Å": {"H95–N101": 1.27, "O94–H95": 1.22, "N101–Hf55": 3.07, "N102–Hf55": 2.39}, "angles_deg": {"O94–H95–N101": 151, "Hf55–N101–H95": 57}, "imaginary_wavenumber_per_cm": 761, "bonded_neighbours_Å": {"Hf55": "O79 1.87, O71 2.04, O94 2.12, O91 2.35, N126 2.27, N102 2.39", "O94": "H95 1.22, Hf70 2.02, Hf55 2.12", "H95": "O94 1.22, N101 1.27", "N101": "H95 1.27, N100 1.30, N102 1.35", "N102": "N101 1.35, C103 1.36, Hf55 2.39"}, "bader_charges_e": {"Hf55": 2.67, "O94": -1.32, "H95": 0.59, "N101": -0.23, "N102": -0.84}, "gap_eV": {"r²SCAN+rVV10": 2.92, "HSE06-D3(BJ)": 3.63}, "dipole_e_Å": 0.76}, {"state": "the path's end", "is": "a minimum", "energy_eV": 0.14, "lengths_Å": {"H95–N101": 1.02, "O94–H95": 2.25, "N101–Hf55": 3.3, "N102–Hf55": 2.46}, "bonded_neighbours_Å": {"Hf55": "O79 1.88, O94 1.98, O71 2.05, O91 2.53, N126 2.30, N102 2.46", "O94": "Hf70 1.97, Hf55 1.98", "H95": "N101 1.02", "N101": "H95 1.02, N100 1.30, N102 1.33", "N102": "N101 1.33, C103 1.36, Hf55 2.46"}, "bader_charges_e": {"Hf55": 2.65, "O94": -1.31, "H95": 0.51, "N101": -0.27, "N102": -0.75}, "gap_eV": {"r²SCAN+rVV10": 2.34, "HSE06-D3(BJ)": 3.03}, "dipole_e_Å": 1.01}, {"state": "the surface after the step", "is": "a minimum", "bonded_neighbours_Å": {"Hf55": "O79 1.89, O94 1.94, O71 2.10, O51 2.29, O44 2.30, N126 2.30", "O94": "Hf70 1.91, Hf55 1.94"}, "bader_charges_e": {"Hf55": 2.65, "O94": -1.26}, "gap_eV": {"r²SCAN+rVV10": 2.93, "HSE06-D3(BJ)": 3.65}, "band_edges_from_the_vacuum_eV": {"r²SCAN+rVV10": {"highest_filled": -5.36, "lowest_empty": -2.43}, "HSE06-D3(BJ)": {"highest_filled": -5.72, "lowest_empty": -2.06}}, "dipole_e_Å": 0.6, "other_bonds_since_the_reactants": "O44–Hf55 and O51–Hf55 formed, and Hf55–O91 parted"}, {"state": "the leaving gas", "is": "a molecule of C₆H₅N₃", "lengths_Å": {"H95–N101": 1.01}, "bonded_neighbours_Å": {"H95": "N101 1.01", "N101": "H95 1.01, N102 1.32, N100 1.32", "N102": "N101 1.32, C103 1.35"}, "bader_charges_e": {"H95": 0.46, "N101": -0.28, "N102": -0.62}, "homo_lumo_gap_eV": {"r²SCAN+rVV10": 3.74, "HSE06-D3(BJ)": 4.47}}], "vibrations_at_its_top": {"method": "r²SCAN+rVV10, harmonic, with imaginary wavenumbers written as negative", "moving_atoms": "C6H5N3O", "zero_point_energy_less_the_reactants_eV": -0.09, "wavenumbers_per_cm": [3213, 3185, 3172, 3159, 1716, 1644, 1599, 1515, 1476, 1432, 1342, 1329, 1306, 1274, 1196, 1167, 1147, 1140, 1035, 1012, 990, 955, 928, 863, 813, 787, 761, 705, 649, 632, 596, 557, 495, 450, 426, 299, 272, 256, 179, 142, 103, 82, 67, 53, -750]}, "positions_Å": {"the saddle": "Hf55 4.52 5.18 17.19; Hf70 7.49 6.62 15.26; O71 5.72 3.56 16.89; O79 3.66 5.91 15.70; O91 3.19 3.24 17.06; O94 6.21 6.40 16.81; H95 6.54 6.65 17.95; C96 6.28 3.08 22.17; C97 7.24 3.90 22.80; C98 7.65 5.09 22.24; C99 7.06 5.45 21.02; N100 7.34 6.49 20.19; N101 6.53 6.36 19.19; N102 5.71 5.29 19.26; C103 6.06 4.66 20.41; C104 5.69 3.43 20.97; H105 6.03 2.13 22.62; H106 7.67 3.57 23.74; H107 8.41 5.71 22.70; H108 5.03 2.74 20.46; N126 2.69 5.74 18.39", "the surface after the step": "O44 5.78 4.38 13.87; O51 3.92 3.12 14.92; Hf55 4.91 4.91 15.93; Hf70 7.63 6.63 15.16; O71 5.62 3.34 17.12; O79 3.54 5.81 14.98; O94 6.26 6.22 16.42; N126 3.59 5.28 17.78"}}], "rates": {"about": "Rates are by transition-state theory, from each named method's energies on r²SCAN+rVV10's structures, with a value for each temperature. The spread is the range of the methods' logarithms. rev-vdW-DF2 and optB88-vdW are close kin, so their agreement shows little. Gases are ideal, with their translation, rigid rotation, symmetry number and spin. Calculated vibrations are r²SCAN+rVV10's harmonic ones, of the whole molecule and of the surface's light atoms that it engages. A small imaginary one counts as real, and any under 50 cm⁻¹ is raised to that. Every site is taken to cover 0.2 nm², to match the calculated one, to ignore its neighbours and to trap each molecule that strikes it while it's empty. Desorption follows from that by detailed balance. “At once” marks a constant over kT/h, about 10¹³ s⁻¹, where this theory fails and no spread is given. A reaction's rate is how fast an unreacted site is converted for good, if that were its only reaction. A layer's group that leaves as a molecule counts as lost only once it's in the gas. Tunnelling, other conformers and a weakly bound molecule's free gliding are left out, so the spread isn't the whole error. These are single steps on an ideal face, and not rates of growth.", "celsius": [150, 250, 350, 450], "reactions": [{"equation": "C₆H₄N₃* + H* → benzotriazole", "vibrations": "calculated", "over_its_transition_state": {"log10_prefactor_per_second_at_250_C": 12.4, "arrhenius_activation_energy_eV_at_250_C": {"r²SCAN+rVV10": 0.31, "rev-vdW-DF2": 0.25, "optB88-vdW": 0.27, "HSE06-D3(BJ)": 0.29, "ωB97M-V": 0.44}, "log10_rate_constant_per_second": {"r²SCAN+rVV10": [8.7, 9.4, 9.9, 10.2], "rev-vdW-DF2": [9.5, 10.0, 10.4, 10.7], "optB88-vdW": [9.2, 9.8, 10.2, 10.5], "HSE06-D3(BJ)": [8.9, 9.6, 10.0, 10.3], "ωB97M-V": [7.2, 8.2, 8.9, 9.3], "spread": [2.3, 1.8, 1.5, 1.4]}}, "log10_reverse_rate_constant_per_second": {"r²SCAN+rVV10": [11.3, 11.6, 11.8, 12.0], "rev-vdW-DF2": [11.6, 11.9, 12.0, 12.2], "optB88-vdW": [11.1, 11.4, 11.6, 11.8], "HSE06-D3(BJ)": [11.6, 11.8, 12.0, 12.1], "ωB97M-V": [9.9, 10.4, 10.8, 11.1], "spread": [1.7, 1.5, 1.2, 1.1]}, "desorption_of_its_by_product": {"log10_prefactor_per_second_at_250_C": 17.4, "arrhenius_activation_energy_eV_at_250_C": {"r²SCAN+rVV10": 0.92, "rev-vdW-DF2": 0.94, "optB88-vdW": 1.27, "HSE06-D3(BJ)": 0.96, "ωB97M-V": 1.05}, "log10_rate_constant_per_second": {"r²SCAN+rVV10": [6.4, 8.5, 9.9, 10.9], "rev-vdW-DF2": [6.2, 8.4, 9.8, 10.8], "optB88-vdW": [2.2, 5.2, 7.1, 8.5], "HSE06-D3(BJ)": [5.9, 8.1, 9.6, 10.6], "ωB97M-V": [4.8, 7.3, 8.9, 10.0], "spread": [4.2, 3.3, 2.8, 2.4]}}, "log10_rate_per_site_per_second": {"r²SCAN+rVV10": [3.8, 6.3, 8.0, 9.1], "rev-vdW-DF2": [4.0, 6.5, 8.2, 9.3], "optB88-vdW": [0.4, 3.6, 5.7, 7.2], "HSE06-D3(BJ)": [3.2, 5.9, 7.6, 8.8], "ωB97M-V": [2.2, 5.0, 6.9, 8.2], "spread": [3.6, 2.9, 2.5, 2.1]}}]}, "notes_on_the_results": {"doubts": ["The layer is crowded, in that its weakest molecule gains 0.4 eV less than a lone one in r²SCAN+rVV10. Any one molecule's loss can relieve that, so a fast loss may only thin the layer."]}, "run_times": ["r²SCAN+rVV10 relaxation in our DFT code, with the learned potential PET-MAD choosing the steps, 2 runs (146 to 160 atoms): 60 to 636 s each on 16 vCPUs (AMD EPYC, Intel Xeon).", "r²SCAN+rVV10 single point in our DFT code, with a search for lower electronic states, 6 runs (146 to 160 atoms): 309 to 1,299 s each on 16 vCPUs (Intel Xeon).", "search for the step's paths with the learned potential PET-MAD and D3(BJ) (160 atoms): 5,000 s on 32 vCPUs (AMD EPYC).", "r²SCAN+rVV10 search for saddles and their ends in our DFT code, with the learned potential PET-MAD choosing the steps (160 atoms): 959 s on 16 vCPUs (AMD EPYC).", "r²SCAN+rVV10 relaxation of a molecule in our DFT code, with the learned potential PET-MAD choosing the steps (14 atoms): 35 s on 8 vCPUs (AMD EPYC).", "r²SCAN+rVV10 single point of a molecule in our DFT code, with a search for lower electronic states (14 atoms): 55 s on 8 vCPUs (AMD EPYC).", "rev-vdW-DF2 single point of a molecule in our DFT code, with a search for lower electronic states (14 atoms): 30 s on 8 vCPUs (AMD EPYC).", "optB88-vdW single point of a molecule in our DFT code, with a search for lower electronic states (14 atoms): 27 s on 8 vCPUs (AMD EPYC).", "HSE06-D3(BJ) single point of a molecule in our DFT code, with a search for lower electronic states (14 atoms): 36 s on 8 vCPUs (AMD EPYC).", "ωB97M-V single point of a molecule in our DFT code, with a search for lower electronic states (14 atoms): 137 s on 8 vCPUs (AMD EPYC).", "rev-vdW-DF2 single point in our DFT code, with a search for lower electronic states (160 atoms): 85 s on 16 vCPUs (AMD EPYC).", "optB88-vdW single point in our DFT code, with a search for lower electronic states (160 atoms): 110 s on 16 vCPUs (AMD EPYC).", "HSE06-D3(BJ) single point in our DFT code, with a search for lower electronic states (160 atoms): 1,014 s on 16 vCPUs (Intel Xeon).", "ωB97M-V single point in our DFT code, with a search for lower electronic states (160 atoms): 6,155 s on 16 vCPUs (Intel Xeon).", "rev-vdW-DF2 single points on 3 structures in our DFT code, with a search for lower electronic states (160 atoms): 549 s on 16 vCPUs (Intel Xeon).", "optB88-vdW single points on 3 structures in our DFT code, with a search for lower electronic states (160 atoms): 304 s on 16 vCPUs (Intel Xeon).", "HSE06-D3(BJ) single points on 3 structures in our DFT code, with a search for lower electronic states (160 atoms): 2,342 s on 16 vCPUs (AMD EPYC).", "ωB97M-V single points on 3 structures in our DFT code, with a search for lower electronic states (160 atoms): 6,301 s on 16 vCPUs (AMD EPYC).", "r²SCAN+rVV10 force constants by finite differences in our DFT code, 7 runs (146 to 160 atoms): 215 to 2,134 s each on 16 vCPUs (AMD EPYC, Intel Xeon).", "r²SCAN+rVV10 force constants by finite differences in our DFT code (14 atoms): 354 s on 8 vCPUs (AMD EPYC)."]}